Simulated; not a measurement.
{"material": "amorphous In₀.₆Hf₀.₄O₁.₇ on GaN", "family": "amorphous insulators on GaN and silicon carbide", "design": {"channel": "GaN", "host": "In", "guest": "Hf", "share": 0.4, "nitrogen": 0}, "what": "one cell of amorphous In₀.₆Hf₀.₄O₁.₇", "formula": "Hf16In24O68", "method": "Quenched from the melt with the learned potential PET-MAD, which also gave the vibrations, and relaxed with its cell in r²SCAN (our DFT code). The gap with vibrations is from one snapshot, so its difference from the gap at rest is noisy. A gap is at Γ. It passes over one filled level for every 20 anions, and up to as many empty ones that are spread over fewer than ten atoms. The optical permittivity is from r²SCAN in VASP.", "check_against_measurements": {"summary": "Barriers for holes were compared with 18 photoemission values from three groups, mostly of simple oxides on GaN. A change of insulator within one group's values was 0.63 eV off, against 1.03 eV for predicting no change, but among the metal oxides alone it was hardly better than predicting no change. Barriers for electrons failed the same check (1.6 eV off, no better than no change), and oxynitrides, the interface's own dipole and the other properties are unchecked.", "properties": {"barrier for holes": {"bar": "missed, with an error in a change of 0.63 eV, where 0.5 was allowed and predicting no change gives 1.03", "least_change_taken_as_resolved": "0.65 eV"}}, "failed": {"barrier for electrons": "an error in a change of 1.63 eV, against a bar of 0.50 and 1.60 for predicting no change"}}, "known_limit": "Against 12 measured cases on GaN and SiC, ten of this method's conduction edges were within about 0.8 eV, as often high as low. MgO's was about 3 eV too low, and that of an oxide of Al and Ti 1.5 eV too high. So a change in the barrier for electrons between insulators was no better than predicting none.", "caveats": ["By our own rule, a cell is partly crystallised if its cations' strongest Bragg peak is over half a perfect crystal's. Glassy ones have 0.15 to 0.4 of it, and some lie between.", "The hybrid's gaps of these glasses can miss those of real films by about 2 eV either way. Silica's is 9.9 eV against a measured 8.9 (Afanas'ev and Stesmans, 2000), and MgO's barriers on GaN are 2.3 eV for holes and 0.1 for electrons, against a measured 1.2 and 2.8 (Supardan and colleagues, 2019)."], "quench_ps": 13.8, "partly_crystallised": false, "density_g_cm3": 7.623, "optical_permittivity_zz": 4.1, "gap_ev": {"r2scan": 2.521, "hse06": 3.539, "dielectric_dependent_pbe0": 4.216, "dielectric_dependent_pbe0_with_vibrations": 3.993}, "cations": {"Hf": {"anions_around": 6.125, "median_bond_angstrom": 2.101}, "In": {"anions_around": 5.417, "median_bond_angstrom": 2.149}}, "largest_force_left_ev_angstrom": 0.059, "structure_from_learned_potential": {"lattice_angstrom": [[11.314, 0.0, 0.0], [0.0, 11.314, 0.0], [0.0, 0.0, 11.314]], "sites_fractional": [["Hf", 0.8172, 0.8858, 0.0978], ["O", 0.4524, 0.6898, 0.6914], ["O", 0.1058, 0.112, 0.323], ["Hf", 0.3446, 0.0115, 0.5761], ["In", 0.9735, 0.9753, 0.3467], ["O", 0.0038, 0.9387, 0.5297], ["O", 0.4515, 0.1597, 0.6236], ["In", 0.4134, 0.0724, 0.1509], ["O", 0.6747, 0.2994, 0.1888], ["O", 0.1697, 0.362, 0.7707], ["O", 0.6089, 0.0002, 0.7888], ["O", 0.3718, 0.4919, 0.2435], ["O", 0.187, 0.7116, 0.1518], ["O", 0.8051, 0.1166, 0.0225], ["In", 0.5042, 0.6161, 0.287], ["Hf", 0.8489, 0.6521, 0.7052], ["In", 0.1164, 0.0651, 0.1334], ["O", 0.0497, 0.2433, 0.0038], ["Hf", 0.7512, 0.4488, 0.251], ["In", 0.9047, 0.1888, 0.8866], ["O", 0.7944, 0.5926, 0.8614], ["Hf", 0.7365, 0.4092, 0.7746], ["In", 0.9637, 0.411, 0.0317], ["In", 0.2828, 0.5642, 0.0851], ["O", 0.0905, 0.5354, 0.0513], ["O", 0.102, 0.4741, 0.5195], ["O", 0.1606, 0.3671, 0.3051], ["In", 0.0254, 0.1017, 0.6187], ["O", 0.3151, 0.3102, 0.4779], ["O", 0.3166, 0.6004, 0.903], ["O", 0.8132, 0.0844, 0.6221], ["O", 0.7085, 0.7824, 0.6793], ["In", 0.1852, 0.6542, 0.7965], ["Hf", 0.687, 0.5977, 0.0019], ["O", 0.0935, 0.829, 0.3361], ["In", 0.269, 0.4824, 0.4123], ["O", 0.357, 0.3971, 0.0261], ["O", 0.256, 0.8742, 0.5005], ["O", 0.7143, 0.2279, 0.8264], ["In", 0.6316, 0.1362, 0.6708], ["Hf", 0.5499, 0.8351, 0.7449], ["O", 0.9718, 0.2698, 0.5809], ["Hf", 0.2733, 0.8039, 0.2738], ["In", 0.3112, 0.2732, 0.6833], ["In", 0.2278, 0.281, 0.96], ["In", 0.2905, 0.9898, 0.8761], ["O", 0.3808, 0.9248, 0.7345], ["Hf", 0.2481, 0.2125, 0.3243], ["O", 0.6711, 0.3182, 0.621], ["O", 0.9276, 0.7051, 0.5303], ["In", 0.7941, 0.2247, 0.494], ["In", 0.0107, 0.6647, 0.1649], ["Hf", 0.3747, 0.7319, 0.5363], ["O", 0.1723, 0.8309, 0.8313], ["In", 0.8244, 0.9027, 0.5974], ["O", 0.4253, 0.957, 0.9966], ["O", 0.559, 0.729, 0.9073], ["O", 0.4271, 0.2404, 0.2597], ["O", 0.2172, 0.6855, 0.6203], ["O", 0.8869, 0.7898, 0.2325], ["O", 0.3172, 0.1722, 0.8479], ["O", 0.3631, 0.0806, 0.4087], ["O", 0.2302, 0.667, 0.4023], ["O", 0.6722, 0.9357, 0.0101], ["O", 0.8502, 0.1141, 0.3577], ["O", 0.546, 0.9532, 0.2155], ["O", 0.82, 0.3796, 0.4046], ["O", 0.6277, 0.1064, 0.4697], ["O", 0.6877, 0.742, 0.1121], ["O", 0.9296, 0.5644, 0.3011], ["In", 0.6316, 0.1038, 0.9451], ["O", 0.1311, 0.0028, 0.9678], ["O", 0.4163, 0.7197, 0.1471], ["In", 0.8186, 0.7003, 0.3794], ["In", 0.5795, 0.9335, 0.396], ["O", 0.7512, 0.8682, 0.4268], ["O", 0.9299, 0.8122, 0.9935], ["O", 0.6763, 0.5911, 0.3535], ["O", 0.2683, 0.9606, 0.2004], ["O", 0.2073, 0.1106, 0.6264], ["O", 0.0236, 0.5885, 0.7526], ["O", 0.6064, 0.4627, 0.9021], ["O", 0.4978, 0.8841, 0.5602], ["O", 0.2538, 0.1879, 0.1345], ["O", 0.4354, 0.5697, 0.4762], ["O", 0.8208, 0.5251, 0.0922], ["Hf", 0.5587, 0.4632, 0.5591], ["In", 0.4902, 0.2231, 0.4371], ["O", 0.4395, 0.7799, 0.3655], ["O", 0.94, 0.0089, 0.1652], ["O", 0.5113, 0.1952, 0.0432], ["O", 0.6567, 0.548, 0.6758], ["Hf", 0.0312, 0.4234, 0.6726], ["O", 0.5925, 0.5087, 0.1438], ["Hf", 0.0186, 0.8972, 0.8666], ["Hf", 0.4952, 0.3496, 0.1363], ["In", 0.825, 0.1813, 0.1922], ["Hf", 0.1017, 0.7638, 0.5033], ["O", 0.8602, 0.4767, 0.6537], ["O", 0.5772, 0.3811, 0.4046], ["O", 0.9812, 0.0565, 0.7921], ["O", 0.9041, 0.3702, 0.853], ["Hf", 0.5315, 0.8317, 0.0642], ["O", 0.9126, 0.3426, 0.1987], ["O", 0.4382, 0.4176, 0.6835], ["In", 0.4683, 0.5512, 0.8147], ["In", 0.9976, 0.4051, 0.3746], ["O", 0.9302, 0.8161, 0.7363]]}, "structure_after_r2scan": {"lattice_angstrom": [[11.147, 0.105, 0.009], [0.105, 11.386, 0.101], [0.009, 0.101, 11.5]], "sites_fractional": [["Hf", 0.8239, 0.8777, 0.1039], ["O", 0.4462, 0.6955, 0.6973], ["O", 0.1032, 0.1197, 0.3139], ["Hf", 0.3439, 0.0106, 0.5811], ["In", 0.9784, 0.9836, 0.3473], ["O", 0.0023, 0.9401, 0.5283], ["O", 0.451, 0.1583, 0.6245], ["In", 0.414, 0.074, 0.15], ["O", 0.6767, 0.3061, 0.1936], ["O", 0.1653, 0.3609, 0.7692], ["O", 0.6169, 0.9966, 0.7933], ["O", 0.3747, 0.4954, 0.2443], ["O", 0.1801, 0.7043, 0.1543], ["O", 0.8032, 0.1407, 0.0221], ["In", 0.5047, 0.6196, 0.2862], ["Hf", 0.8555, 0.6551, 0.7089], ["In", 0.1138, 0.0717, 0.1273], ["O", 0.0541, 0.2395, 0.0005], ["Hf", 0.7575, 0.455, 0.2462], ["In", 0.9077, 0.1897, 0.8846], ["O", 0.7905, 0.5954, 0.858], ["Hf", 0.7339, 0.4079, 0.7738], ["In", 0.9651, 0.4068, 0.0262], ["In", 0.2834, 0.5639, 0.0829], ["O", 0.094, 0.5292, 0.0425], ["O", 0.0992, 0.4697, 0.5149], ["O", 0.1647, 0.3722, 0.3001], ["In", 0.0186, 0.098, 0.6229], ["O", 0.3112, 0.3092, 0.4761], ["O", 0.3204, 0.5972, 0.9023], ["O", 0.8136, 0.0804, 0.6187], ["O", 0.7088, 0.78, 0.6778], ["In", 0.1901, 0.6529, 0.7914], ["Hf", 0.6844, 0.6005, 0.9976], ["O", 0.1001, 0.8401, 0.3408], ["In", 0.2694, 0.4845, 0.4109], ["O", 0.3587, 0.398, 0.0316], ["O", 0.2517, 0.8733, 0.5234], ["O", 0.7112, 0.2269, 0.8215], ["In", 0.6327, 0.1334, 0.6735], ["Hf", 0.55, 0.836, 0.7487], ["O", 0.9666, 0.2694, 0.5879], ["Hf", 0.2699, 0.8015, 0.2653], ["In", 0.3053, 0.2685, 0.6834], ["In", 0.2339, 0.2854, 0.9614], ["In", 0.2908, 0.9929, 0.8786], ["O", 0.3859, 0.9326, 0.7405], ["Hf", 0.2486, 0.2151, 0.3218], ["O", 0.6732, 0.3157, 0.6206], ["O", 0.9275, 0.7079, 0.5312], ["In", 0.79, 0.2251, 0.4915], ["In", 0.0013, 0.652, 0.1507], ["Hf", 0.3754, 0.7313, 0.5377], ["O", 0.1759, 0.8283, 0.828], ["In", 0.8225, 0.8995, 0.5917], ["O", 0.4315, 0.9654, 0.9956], ["O", 0.5641, 0.7391, 0.9107], ["O", 0.4283, 0.2386, 0.2612], ["O", 0.2163, 0.6733, 0.6158], ["O", 0.8924, 0.7829, 0.235], ["O", 0.3176, 0.1738, 0.8499], ["O", 0.3576, 0.0791, 0.4127], ["O", 0.2314, 0.6719, 0.4025], ["O", 0.6798, 0.9448, 0.0231], ["O", 0.8496, 0.1184, 0.3568], ["O", 0.5447, 0.9516, 0.2177], ["O", 0.8203, 0.3773, 0.3992], ["O", 0.6264, 0.1003, 0.4718], ["O", 0.6903, 0.7409, 0.1109], ["O", 0.9281, 0.5601, 0.2976], ["In", 0.6324, 0.1064, 0.9457], ["O", 0.1306, 0.9939, 0.971], ["O", 0.4164, 0.7251, 0.1465], ["In", 0.8213, 0.6981, 0.3808], ["In", 0.5741, 0.932, 0.3967], ["O", 0.7487, 0.8645, 0.4251], ["O", 0.9359, 0.8053, 0.9962], ["O", 0.6787, 0.5909, 0.3481], ["O", 0.267, 0.9596, 0.1948], ["O", 0.2032, 0.1092, 0.6325], ["O", 0.0264, 0.5854, 0.7511], ["O", 0.6077, 0.4619, 0.9054], ["O", 0.4961, 0.882, 0.5618], ["O", 0.2552, 0.1892, 0.1333], ["O", 0.4372, 0.5707, 0.477], ["O", 0.8288, 0.5338, 0.0871], ["Hf", 0.5504, 0.4532, 0.5602], ["In", 0.487, 0.2182, 0.4386], ["O", 0.4362, 0.7828, 0.3662], ["O", 0.9363, 0.0076, 0.1652], ["O", 0.5153, 0.1993, 0.0488], ["O", 0.6363, 0.5387, 0.6829], ["Hf", 0.0291, 0.4224, 0.6675], ["O", 0.5955, 0.512, 0.1419], ["Hf", 0.0205, 0.893, 0.8678], ["Hf", 0.4994, 0.3507, 0.1415], ["In", 0.8247, 0.1844, 0.1919], ["Hf", 0.1031, 0.7672, 0.5038], ["O", 0.8546, 0.4826, 0.6541], ["O", 0.5723, 0.3747, 0.4095], ["O", 0.9799, 0.053, 0.7959], ["O", 0.902, 0.3707, 0.8524], ["Hf", 0.5355, 0.8376, 0.0674], ["O", 0.9161, 0.344, 0.1935], ["O", 0.4274, 0.4123, 0.683], ["In", 0.4696, 0.5456, 0.8068], ["In", 0.9995, 0.4022, 0.371], ["O", 0.9343, 0.817, 0.7362]]}, "run_times": ["r²SCAN and HSE06 on the channel's crystal in our DFT code (4 atoms): 11 s on 16 vCPUs (Intel Xeon).", "melt, quench and vibrations of the glass with PET-MAD, 6 runs (108 atoms): 2,536 to 2,999 s each on 4 vCPUs (AMD EPYC).", "r²SCAN relaxation of the glass in our DFT code, 6 runs (108 atoms): 179 to 828 s each on 16 vCPUs (AMD EPYC, Intel Xeon).", "levels of the glass in our DFT code, once with HSE06 and twice with dielectric-dependent PBE0, 6 runs (108 atoms): 444 to 986 s each on 16 vCPUs (AMD EPYC, Intel Xeon).", "melt and quench of the insulator on the channel with PET-MAD, 10 runs (293 atoms): 1,024 to 2,036 s each on 16 vCPUs (AMD EPYC, Intel Xeon).", "r²SCAN relaxation of the stack in our DFT code, 10 runs (383 atoms): 410 to 1,141 s each on 16 vCPUs (AMD EPYC, Intel Xeon)."]}